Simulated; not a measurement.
{"formula": "Rb2NiBr6", "space_group": "Fm-3m", "property": "magnetic ground state among collinear orders", "method": {"name": "r²SCAN+U+rVV10 (U = 2.4 eV on Ni)", "program": "dft", "known_error": "On oxides and halides with a U in our tests, it told rightly whether a magnet has a net moment or is an antiferromagnet in 158 of 184, missed measured ordered moments by 0.3 μB on average, and gave an order to 10 of 11 that really have none. Its competing phases and elements may have used any of our builds. Put on one zero, their energies agreed within 0.13 meV per atom in nine of ten, but about one magnetic run in fifty ended in another state."}, "notes": ["The moments are spins alone, and a site's is that within a sphere whose radius is about 0.4 of its atom's shortest bond.", "The polarisation is averaged over about 0.1 eV.", "Moments that are too large can reverse the polarisation's sign, as they do in iron."], "caution": "Some of these results are doubtful; see the notes after them.", "structure": {"cell": {"a": 10.15}, "sites": [["Rb", "8c", 0.25, 0.25, 0.25], ["Ni", "4a", 0, 0, 0], ["Br", "24e", 0.2404, 0, 0]], "relaxed_in": "r²SCAN+U+rVV10 (U = 2.4 eV on Ni)", "starting_structure": "a calculated one from the Alexandria database"}, "values": {"magnetic_order": "ferrimagnetic", "kind_of_order_is_decided_in_this_method": true, "net_moment_μB_per_formula_unit": 0.03, "magnetisation_T": 0.001, "site_moments_μB": {"Ni": 1.06, "Br": -0.12}, "spin_polarisation_at_fermi_level_percent": 65, "list_of_orders": [{"order": "parallel spins on Ni", "energy_meV_per_magnetic_atom": 0}, {"order": "spins opposed in 1/4 of the Ni–Ni pairs at 7.18 Å", "energy_meV_per_magnetic_atom": 5.9}, {"order": "spins opposed in half of the Ni–Ni pairs at 7.18 Å", "energy_meV_per_magnetic_atom": 32}, {"order": "spins opposed in 2/3 of the Ni–Ni pairs at 7.18 Å", "energy_meV_per_magnetic_atom": 35}]}, "ground_state": {"method": "r²SCAN+U+rVV10", "program": "dft", "energy_above_hull_meV_per_atom": 101}, "notes_on_the_results": {"notes": ["By their coarse meshes of k-points, the list's energies can be several meV off.", "The sites' moments are largely cancelled by an opposed spin that is spread over the other atoms and between them.", "This is the lowest state found from nine collinear starts. The list's distances and energies, per Ni, are from rougher runs with fewer k-points, on the structure relaxed from parallel spins. An order that turns over less often, as with two layers up and two down, or unevenly, as with one spin in four, lies closer to parallel spins, at +24 meV per Ni with the full k-points, but isn't counted as the best other state. The list leaves out the state without moments, which lies at +92.", "The electrons with a U may settle in several states, and this is the lowest that a search found in this cell.", "The spin of the negative moments has a gap of 1.51 eV, with the Fermi level within 0.05 eV of its lower edge.", "The crystal comes out as a metal with its U, which suits insulators: a U favours moments, and an order of charges or orbitals that would open a gap can be missed."]}}